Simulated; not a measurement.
{"formula": "BaSrAs4", "space_group": "Pm", "property": "optical response and colour of a metal", "method": {"name": "r²SCAN+rVV10", "program": "dft", "known_error": "In our tests on 21 metals, its reflectance near 633 nm missed the measured one by 4 percentage points in the median, but by 19 to 28 in copper, TiN and AuAl₂, and in an earlier test by 38 in VN."}, "notes": ["The spectrum is that of independent particles, without local fields or spin–orbit coupling. The free electrons' damping isn't calculated, but taken as 0.1 eV. The transitions between bands are smeared by 0.1 eV, and their lifetimes, which would smooth peaks and dips, are left out.", "A reflectance is a flat surface's at normal incidence, and the colour is that of its mirror reflection in daylight. They and ε are means over polarisations. The film is free-standing and has that mean ε, and the sunlight is AM1.5G. The sphere is far smaller than the wavelength, and a value for a range is a mean over photon energy. The dip is the lowest clear local minimum from 390 to 750 nm, and its place is only rough."], "caution": "The crystal's structure or ground state is in some doubt; see the notes after the results.", "values": {"unscreened_plasma_energy_of_free_electrons_eV": null, "polarisation_of_plasmon_and_onset": "none, as they are those of the mean ε", "lowest_plasmon_eV": null, "interband_onset_eV": null, "reflectance_percent": {"450 nm": 35, "550 nm": 34, "633 nm": 35, "650 nm": 36}, "permittivity_at_633_nm": {"ε1": 9.4, "ε2": 8.8}, "dip_in_reflectance": {"wavelength_nm": 580, "reflectance_percent": 34}, "interband_ε2": {"0.5 eV": 12, "0.75 eV": 7.6, "1 eV": 6.3, "1.25 eV": 6.7, "1.5 eV": 9.8, "2 eV": 8.5, "3 eV": 10, "5 eV": 9.5}, "colour_CIELAB": {"L*": 65, "a*": 1, "b*": -1, "C*": 1}, "sunlight_absorbed_by_an_opaque_piece_percent": 65, "daylight_through_a_10_nm_film_percent": 42, "width_of_hyperbolic_range_eV": 0.0, "absorption_of_a_small_sphere_in_water_um2_per_um3": {"400 to 700 nm": 9.1, "700 to 1350 nm": 3.5}, "mean_interband_ε2_from_800_to_2500_nm": 7.8}, "structure": {"cell": {"a": 4.727, "b": 3.887, "c": 8.944, "beta": 98.73}, "sites": [["Ba", "1a", 0, 0, 0], ["Sr", "1b", 0.194, 0.5, 0.4472], ["As", "1a", 0.4349, 0, 0.7348], ["As", "1a", 0.6603, 0, 0.3326], ["As", "1b", 0.5467, 0.5, 0.1527], ["As", "1b", 0.7519, 0.5, 0.6924]], "relaxed_in": "r²SCAN+rVV10", "starting_structure": "a calculated one from the Open Quantum Materials Database"}, "ground_state": {"method": "r²SCAN+rVV10", "program": "dft", "energy_above_hull_meV_per_atom": 35, "magnetic_order": "none"}, "notes_on_the_results": {"notes": ["In this method it is a semimetal, whose few free carriers depend on how the Fermi level is smeared. Their plasma energy comes out about 0.7 eV (0.9 along b, 0.7 at 20° from a and 0.6 at 29° from c), which is too rough to count as a value, and the plasmon gets none either.", "Up to 8 eV, the mean ε₂ of the transitions between bands has a local peak of 14 at 3.7 eV. It is already over 1 at 0.3 eV, the lowest energy that is looked at, so no onset is given.", "At 633 nm, by axis, ε is 5.7 + 8.0i at 20° from c, 11 + 5.3i at 28° from a and 12 + 13i along b. Depending on the polarisation, the reflectance runs from 31 to 42%, a contrast of 10 points by the unrounded values.", "The absorption of a small sphere of it in water has no strong, clear peak between 0.5 and 5 eV, but rises to 45 μm² per μm³ by 5 eV. The sphere's plasmon needs ε₁ near −3.5 and a small ε₂.", "From 3.80 eV to 5.80 eV, ε₁ is negative for one polarisation and positive for another. But to count as hyperbolic it has to be larger in size than ε₂ in both, and no such range is 0.05 eV wide. Within that stretch it comes nearest at 4.66 eV, where ε is −5.1 + 11i along b and 4.6 + 9.8i at 42° from a.", "The remaining notes are on the crystal's structure and ground state.", "The ground state's bands, in r²SCAN+rVV10, touch or overlap only slightly, and that functional can close a real gap."]}, "run_times": {"this_property": ["r²SCAN+rVV10 single point with independent-particle optics (6 atoms, 360 k-points, 55 empty bands): 41 min on 4 vCPUs (AMD EPYC)."]}}